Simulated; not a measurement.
{"formula": "Fe4P3", "space_group": "C2/m", "property": "electric field gradients and quadrupole couplings", "method": {"name": "r²SCAN", "program": "dft", "known_error": "In our tests on 74 crystals, none a known magnet or with a U, 83 quadrupole couplings lay typically 10% from the measured ones, but small ones can be far off, and in four salts with nearly degenerate d orbitals Fe's Mössbauer splittings were mostly 1.6 to 3 times too large."}, "notes": ["The gradients are for atoms at rest. Vzz is the tensor's principal value of largest size. A site's number counts its element's sites in the structure's order.", "The gradients are those of the magnetic state, whose order, uneven filling of the orbitals or slight distortion can give a site a gradient or an asymmetry that the structure's symmetry forbids. Where it makes a site's atoms differ, the largest is given.", "The remaining notes are on the crystal's structure and ground state.", "r²SCAN puts the magnetic metals Cr, Fe and Co too low in energy beside many of their compounds, so one that has been made can seem unstable, most of all where that element is among its competing phases.", "r²SCAN can give a metal moments that are too large, or that the real one lacks, and can choose the wrong order."], "caution": "Some of these results are doubtful; see the notes after them.", "values": {"sites": {"Fe1": {"Vzz_1e21_V_per_m2": -4.61, "asymmetry": 0.22, "Vzz_axis": "at 24° to its shortest bond (to P)"}, "Fe2": {"Vzz_1e21_V_per_m2": -6.3, "asymmetry": 0.2, "Vzz_axis": "towards a neighbouring P"}, "Fe3": {"Vzz_1e21_V_per_m2": -5.73, "asymmetry": 0.31, "Vzz_axis": "towards a neighbouring P"}, "Fe4": {"Vzz_1e21_V_per_m2": -3.4, "asymmetry": 0.95, "Vzz_axis": "along a"}, "Fe5": {"Vzz_1e21_V_per_m2": -4.4, "asymmetry": 0.4, "Vzz_axis": "at 32° to its shortest bond (to P)"}, "P1": {"Vzz_1e21_V_per_m2": -2.9, "asymmetry": 0.37}, "P2": {"Vzz_1e21_V_per_m2": -1.34, "asymmetry": 0.17}, "P3": {"Vzz_1e21_V_per_m2": -5.76, "asymmetry": 0.22}}}, "structure": {"cell": {"a": 12.466, "b": 3.101, "c": 8.584, "beta": 99.83}, "sites": [["Fe", "2a", 0, 0, 0], ["Fe", "2c", 0, 0, 0.5], ["Fe", "4i", 0.2161, 0, 0.1795], ["Fe", "4i", 0.3436, 0, 0.566], ["Fe", "4i", 0.43, 0, 0.2578], ["P", "4i", 0.0621, 0, 0.2641], ["P", "4i", 0.1818, 0, 0.6506], ["P", "4i", 0.344, 0, 0.0069]], "relaxed_in": "r²SCAN", "starting_structure": "a guess, made by putting other elements into a known structure and scaling its cell"}, "ground_state": {"method": "r²SCAN", "program": "dft", "energy_above_hull_meV_per_atom": 64, "magnetic_order": "antiferromagnetic"}, "notes_on_the_results": {"notes": ["By Löwdin's projections, Fe1's d orbitals hold 6.90 electrons, and dxy + dx²−y² − (dxz + dyz)/2 − dz² is −0.12, with z along the axis of Vzz; Fe2's d orbitals hold 6.82 electrons, and dxy + dx²−y² − (dxz + dyz)/2 − dz² is −0.21, with z along the axis of Vzz; Fe3's d orbitals hold 7.04 electrons, and dxy + dx²−y² − (dxz + dyz)/2 − dz² is −0.16, with z along the axis of Vzz. These counts move charge from anions to cations, so they compare only between sites with like neighbours, and to about 0.03 electron. A positive imbalance makes Vzz more positive, but uneven p orbitals, which aren't counted, often outweigh it.", "At P1, P2 and P3, a coarser mesh of k-points may change the gradient by up to a quarter, or by 0.04 × 10²¹ V/m² where it is small.", "Where the asymmetry is near 1, Vzz's sign and axis say little."]}, "run_times": {"this_property": ["r²SCAN single point with electric field gradients, 2 runs (28 atoms, spin-polarised): 4.2 min (330 k-points) and 4.6 min (160 k-points) on 16 vCPUs (Intel Xeon).", "r²SCAN single point (28 atoms, 264 k-points, spin-polarised): 4.7 min on 16 vCPUs (Intel Xeon).", "Together these used 3.6 vCPU-hours."]}}